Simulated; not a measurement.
{"formula": "Rb6Ta4S25", "space_group": "C2/c", "property": "refractive index and optical absorption", "method": {"name": "r²SCAN+rVV10 by independent particles, moved to HSE06's gap, without excitons, local fields, phonons or spin–orbit coupling", "program": "dft", "known_error": "In our tests on 54 crystals with direct gaps over 1.2 eV, it missed the refractive index measured below the gap by 3% on average, while Abbe numbers were about a quarter too high, and absorption near the edge was often only half the measured."}, "notes": ["The onsets share the error of HSE06's gap. In our tests on 150 semiconductors to which it gave 1 to 4 eV, HSE06 missed the measured gap by 0.3 eV on average, and was up to about 1 eV too narrow in ionic ones.", "Coordinates of k are in the reciprocal axes of the conventional cell.", "The remaining notes are on the crystal's structure and ground state.", "The gap in r²SCAN+rVV10 is typically 20 to 30% too narrow, by our tests."], "structure": {"cell": {"a": 36.891, "b": 8.109, "c": 12.608, "beta": 98.22}, "sites": [["Rb", "8f", 0.0344, 0.186, 0.1078], ["Rb", "8f", 0.1239, 0.2779, 0.8677], ["Rb", "8f", 0.2101, 0.3556, 0.2632], ["Ta", "8f", 0.0879, 0.1949, 0.4436], ["Ta", "8f", 0.1783, 0.193, 0.5888], ["S", "4e", 0, 0.6732, 0.25], ["S", "8f", 0.0444, 0.4323, 0.4402], ["S", "8f", 0.044, 0.481, 0.7839], ["S", "8f", 0.0487, 0.0019, 0.3695], ["S", "8f", 0.0763, 0.1911, 0.631], ["S", "8f", 0.1132, 0.3189, 0.2921], ["S", "8f", 0.1187, 0.0354, 0.6006], ["S", "8f", 0.1353, 0.4256, 0.5645], ["S", "8f", 0.1433, 0.1258, 0.3696], ["S", "8f", 0.1861, 0.4631, 0.5118], ["S", "8f", 0.1917, 0.0924, 0.0434], ["S", "8f", 0.2016, 0.2186, 0.7602], ["S", "8f", 0.2286, 0.082, 0.5035]], "relaxed_in": "r²SCAN+rVV10", "starting_structure": "a measured one from the Crystallography Open Database"}, "values": {"refractive_index_at_long_wavelengths": 2.26, "electronic_permittivity": 5.1, "refractive_index_at_589_nm": 2.4, "refractive_index_at_589_nm_by_polarisation": {"along b": 2.34, "at 6° from c": 2.35, "nearly perpendicular to the bc plane": 2.5}, "birefringence_at_long_wavelengths": 0.122, "birefringence_at_589_nm": 0.157, "abbe_number": null, "onset_of_direct_absorption_at_1_per_μm_eV": 2.73, "onset_above_band_gap_eV": 0.36, "onset_of_direct_absorption_at_10_per_μm_eV": 3.34, "direct_absorption_at_589_nm_per_μm": 0, "efficiency_of_an_ideal_solar_cell_0.5_μm_thick_by_direct_absorption_percent": 7.9}, "ground_state": {"method": "r²SCAN+rVV10", "program": "dft", "energy_above_hull_meV_per_atom": 2, "magnetic_order": "none"}, "notes_on_the_results": {"notes": ["Every transition is moved up by 0.78 eV, which makes the least direct gap 2.37 eV, as in HSE06. That is also its band gap.", "The transition across r²SCAN+rVV10's least direct gap, at the zone-boundary point k = (1, 0, 0), is forbidden or nearly so: its Kane energy 2|p|²/m is under 0.01 eV. The first transition at that point whose mean Kane energy is 1 eV or more lies 1.41 eV higher.", "Direct absorption that is under 1 per μm, but can still matter in a thick piece, begins at the least direct gap of 2.37 eV.", "Some polarisation reaches 1 per μm at 2.60 eV, and at 2.76 eV all of them do, a spread of 0.16 eV. The first polarisation lies along a and the last along b, 90° apart. In between, the strongest absorption falls back to 1.2 per μm, at 2.68 eV.", "Up to 9 eV, the mean ε₂, smoothed by 0.1 eV, has peaks of 5.7 at 4.9 eV and 5.6 at 6.5 eV.", "The mean index rises by 0.1511 from 656 to 486 nm, for an Abbe number of 9.3, which doesn't count, since the crystal absorbs at or near those wavelengths.", "Sunlight (AM1.5G) offers 7.9 mA/cm² above the band gap of 2.37 eV, of which a film 500 nm thick on a mirror, with no reflection at its front, absorbs 4.2. With only the radiative loss of a perfect absorber with that gap, a film's efficiency would be 7.9%."]}, "run_times": {"this_property": ["HSE06 single point with band energies (70 atoms, 6 k-points, bands at 3 k-points): 2.5 min on 32 vCPUs (Intel Xeon).", "r²SCAN+rVV10 single point with independent-particle optics (70 atoms, 15 k-points, 628 bands, k·p interpolation between the k-points): 6.8 min on 16 vCPUs (Intel Xeon).", "r²SCAN+rVV10 single point with independent-particle optics (70 atoms, 15 k-points, 1 k-point for the optics, 163 empty bands): 2.3 min on 16 vCPUs (Intel Xeon).", "Together these used 3.8 vCPU-hours."]}}